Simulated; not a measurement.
{"formula": "Y2HfZrP4", "space_group": "P2/m", "property": "electric field gradients and quadrupole couplings", "method": {"name": "r²SCAN", "program": "dft", "known_error": "In our tests on 74 crystals, 83 quadrupole couplings of various elements lay typically 10% from the measured ones, and within 25% four times in five, though small ones can be far off."}, "notes": ["The gradients are for atoms at rest. Vzz is the tensor's principal value of largest size. A coupling is the size of eQVzz/h, for the isotope's tabulated quadrupole moment Q (Stone, IAEA, INDC(NDS)-0833, 2021). A site's number counts its element's sites in the structure's order.", "Spin–orbit coupling is left out, which can move the gradients at and beside Hf. In our tests it moved some heavy elements' by next to nothing, and Bi's in Bi₂Se₃ by over half."], "caution": "Some of these results are doubtful; see the notes after them.", "structure": {"cell": {"a": 6.652, "b": 3.84, "c": 6.716, "beta": 109.28}, "sites": [["Y", "1a", 0, 0, 0], ["Y", "1e", 0.5, 0.5, 0], ["Hf", "1f", 0, 0.5, 0.5], ["Zr", "1g", 0.5, 0, 0.5], ["P", "2m", 0.2418, 0, 0.732], ["P", "2n", 0.2534, 0.5, 0.2665]], "relaxed_in": "r²SCAN", "starting_structure": "a calculated one from the Alexandria database"}, "values": {"sites": {"Y1": {"Vzz_1e21_V_per_m2": 0.65, "asymmetry": 0.11}, "Y2": {"Vzz_1e21_V_per_m2": 0.6, "asymmetry": 0.19}, "Hf": {"Vzz_1e21_V_per_m2": -3.37, "asymmetry": 0.05, "Vzz_axis": "at 52° to its shortest bond (to P)", "isotope": "177Hf", "quadrupole_coupling_size_MHz": 274, "highest_NQR_line_MHz": 58.8}, "Zr": {"Vzz_1e21_V_per_m2": -1.54, "asymmetry": 0.07, "isotope": "91Zr", "quadrupole_coupling_size_MHz": 6.56, "highest_NQR_line_MHz": 1.97}, "P1": {"Vzz_1e21_V_per_m2": -0.32, "asymmetry": 0.65}, "P2": {"Vzz_1e21_V_per_m2": -0.29, "asymmetry": 0.84}}}, "ground_state": {"method": "r²SCAN", "program": "dft", "energy_above_hull_meV_per_atom": 18, "magnetic_order": "none"}, "notes_on_the_results": {"notes": ["At Y1, Y2, Zr, P1 and P2, a coarser mesh of k-points may change the gradient by up to a quarter, or by 0.04 × 10²¹ V/m² where it is small.", "Where the asymmetry is near 1, Vzz's sign and axis say little."]}, "run_times": {"this_property": ["r²SCAN single point with electric field gradients, 2 runs (8 atoms): 14 s (1,170 k-points) and 26 s (2,376 k-points) on 16 vCPUs (AMD EPYC)."]}}